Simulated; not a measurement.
{"formula": "Pd3Pb2S2", "space_group": "R-3m", "property": "electric field gradients and quadrupole couplings", "method": {"name": "r²SCAN", "program": "dft", "known_error": "In our tests on 74 crystals, 83 quadrupole couplings of various elements lay typically 10% from the measured ones, and within 25% four times in five, though small ones can be far off."}, "notes": ["The gradients are for atoms at rest. Vzz is the tensor's principal value of largest size. A coupling is the size of eQVzz/h, for the isotope's tabulated quadrupole moment Q (Stone, IAEA, INDC(NDS)-0833, 2021). A site's number counts its element's sites in the structure's order.", "Spin–orbit coupling is left out, which can move the gradients at and beside Pb. In our tests it moved some heavy elements' by next to nothing, and Bi's in Bi₂Se₃ by over half.", "We haven't compared a gradient at Pb1 and Pb2 with measurement, so the known error doesn't cover it."], "caution": "The crystal's structure or ground state is in some doubt; see the notes after the results.", "structure": {"cell": {"a": 6.034, "c": 13.865}, "sites": [["Pd", "9d", 0.5, 0, 0.5], ["Pb", "3a", 0, 0, 0], ["Pb", "3b", 0, 0, 0.5], ["S", "6c", 0, 0, 0.2802]], "relaxed_in": "r²SCAN", "starting_structure": "a calculated one from the Open Quantum Materials Database"}, "values": {"sites": {"Pd": {"Vzz_1e21_V_per_m2": null}, "Pb1": {"Vzz_1e21_V_per_m2": -52.1, "asymmetry": 0.0}, "Pb2": {"Vzz_1e21_V_per_m2": 49.0, "asymmetry": 0.0}, "S": {"Vzz_1e21_V_per_m2": 0.4, "asymmetry": 0.0, "Vzz_axis": "along c", "isotope": "33S", "quadrupole_coupling_size_MHz": 0.665, "highest_NQR_line_MHz": 0.333}}}, "ground_state": {"method": "r²SCAN", "program": "dft", "energy_above_hull_meV_per_atom": 9, "magnetic_order": "none"}, "notes_on_the_results": {"notes": ["In 10²¹ V/m², Vzz comes out as −9.38 (asymmetry 0.24) at Pd. That isn't given as a value, since it's what is left of large parts that cancel, on which our codes have disagreed.", "By Löwdin's projections, S's p orbital along the axis of Vzz holds 1.52 electrons, and the two across it 1.53 each on average. These counts move charge from anions to cations, so they compare only between sites with like neighbours, and to about 0.03 electron. In our tests an imbalance of under 0.2 electron followed the gradient poorly.", "At Pb1 and Pb2, a coarser mesh of k-points may change the gradient by up to a quarter, or by 0.04 × 10²¹ V/m² where it is small.", "The remaining notes are on the crystal's structure and ground state.", "The crystal lies 9 meV per atom above another structure of this formula, one built by analogy with a form of Pd₃Pb₂Te₂, in space group Pmmn."]}, "run_times": {"this_property": ["r²SCAN single point with electric field gradients (7 atoms, 14×14×14 k-mesh): 13 s on 16 vCPUs (AMD EPYC).", "r²SCAN single point with electric field gradients (7 atoms, 11×11×11 k-mesh): 17 s on 4 vCPUs (AMD EPYC).", "r²SCAN single point (7 atoms, 676 k-points): 15 s on 4 vCPUs (AMD EPYC).", "Together these used 5.6 vCPU-minutes."]}}